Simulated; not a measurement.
{"formula": "Ag2BiS3", "space_group": "P-1", "property": "surface energy and work function", "of": {"face": "(2 1 2)", "terminations": ["Ag2BiS2 (out of Ag2BiS3), with Ag2BiS3 at 2.69 Å beneath it as cut", "S (out of Ag2BiS3), with Ag2BiS3 at 2.62 Å beneath it as cut"]}, "method": {"name": "r²SCAN on a slab", "program": "dft", "known_error": "In our r²SCAN tests, work functions were 0.2 eV too low on average and up to 0.7 (37 faces of 16 crystals), and five elements' mean surface energies within 21% of measurement; compounds' are untested."}, "notes": ["The surface stress is rough: in our test on one face of a metal, it went from 0.8 to 1.9 N/m with the mesh and the thickness.", "The cut shares one plane's atoms unevenly between the two sides, and a face that ends in a whole plane can have very different values.", "The cut breaks 12.8 Ag–S (2.49 to 3.04 Å) and 8.5 Bi–S (2.67 to 3.04 Å) bonds per nm², for the two new faces together.", "The slab's two sides differ, so its energy and stress are their means, and any pair of numbers is in the order of the terminations.", "The slab is bare and stoichiometric. A learned potential (PET-OMat) chose its cut and starting positions, from which r²SCAN relaxed it, with its middle held. A reconstruction may have been missed, and no other thickness was tried.", "The values leave out spin–orbit coupling."], "caution": "Some of these results are doubtful; see the notes after them.", "values": {"mean_surface_energy_J_per_m2": 0.35, "work_function_eV": [5.15, 5.4], "mean_tensile_surface_stress_averaged_over_directions_N_per_m": 0.3, "outer_atoms_move_out_from_slab_middle_A": [{"S": {"least": 0.04, "greatest": 1.31}, "Ag": {"least": -0.53, "greatest": -0.04}, "Bi": 0.24}, {"S": -0.34}]}, "structure": {"cell": {"a": 6.635, "b": 6.851, "c": 6.779, "alpha": 60.54, "beta": 71.96, "gamma": 82.07}, "sites": [["Ag", "1a", 0, 0, 0], ["Ag", "1f", 0.5, 0, 0.5], ["Ag", "2i", -0.0081, 0.6558, 0.678], ["Bi", "2i", 0.4965, 0.6648, 0.1721], ["S", "2i", 0.2326, 0.0451, 0.2228], ["S", "2i", 0.2012, 0.3297, 0.6234], ["S", "2i", 0.2864, 0.6823, 0.8594]], "relaxed_in": "r²SCAN", "starting_structure": "a calculated one from the Alexandria database", "slab": {"atoms": 48, "thickness_A": 10.9, "surface_cell": {"a": 7.88, "b": 11.93, "gamma": 90.7}}}, "ground_state": {"method": "r²SCAN", "program": "dft", "energy_above_hull_meV_per_atom": 43, "magnetic_order": "none"}, "notes_on_the_results": {"notes": ["Relaxing forms new S–S bonds of 2.00 Å.", "It moves S atoms by up to 2.3 Å, so the values are of a face that has rearranged, and may no longer end as it was cut.", "The atoms of so soft a crystal can stay where the learned potential left them, with forces under the limit, so the outer atoms' moves are unsure.", "Another cut of this face gives 0.4 J/m²."]}, "run_times": {"this_property": ["The learned potential PET-OMat, first guess at the structure, which DFT may not use (12 atoms): 9 s on 4 vCPUs (AMD EPYC).", "The learned potential PET-OMat, screening and relaxations of candidate slabs, 3 runs (at most 112 atoms): from 92 s (1 face) to 11 min (19 faces) on 16 vCPUs (AMD EPYC), summing to 15 min.", "r²SCAN relaxation in a fixed cell, 5 runs (cell with vacuum): from 1.7 min (36 atoms, 24 k-points, 7 steps) to 6.5 min (48 atoms, 20 k-points, 11 steps) on 16 vCPUs (Intel Xeon), summing to 16 min.", "r²SCAN single point, 8 runs: from 56 s (12 atoms, 840 k-points) to 3.4 min (48 atoms, 35 k-points, cell with vacuum) on 16 vCPUs (Intel Xeon), summing to 16 min.", "Together these used 12 vCPU-hours.", "These runs were for 5 cuts of its faces together."]}}